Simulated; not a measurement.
{"formula": "BaPt2ZnSn", "space_group": "I-4m2", "property": "Mössbauer parameters", "of": {"nucleus": "119Sn"}, "method": {"name": "r²SCAN", "program": "dft", "known_error": "In our tests its isomer shifts missed 27 measured ones by 0.12 mm/s on average, and its splittings were typically a quarter off, and too large for tin(II)."}, "notes": ["The parameters are for atoms at rest. Velocities are for the γ ray of 23.87 keV. The splitting has the sign of eQVzz, for the excited level's tabulated quadrupole moment Q of −132 mb (Stone, IAEA, INDC(NDS)-0833, 2021).", "The isomer shift is against CaSnO₃ or SnO₂, from the density at the nucleus by a straight line that is fitted to the measured shifts of 27 sites. How well it ranks similar crystals hasn't been tested.", "Spin–orbit coupling is left out, which can move the gradients at and beside Pt and Sn. In our tests it moved some heavy elements' by next to nothing, and Bi's in Bi₂Se₃ by over half."], "values": {"sites": {"Sn": {"isomer_shift_mm_per_s": 1.83, "quadrupole_splitting_mm_per_s": 0.62, "Vzz_1e21_V_per_m2": -7.49, "asymmetry": 0, "Vzz_axis": "along c"}}}, "structure": {"cell": {"a": 4.484, "c": 11.306}, "sites": [["Ba", "2a", 0, 0, 0], ["Pt", "4e", 0, 0, 0.3777], ["Zn", "2c", 0, 0.5, 0.25], ["Sn", "2d", 0, 0.5, 0.75]], "relaxed_in": "r²SCAN", "starting_structure": "a calculated one from the Alexandria database"}, "ground_state": {"method": "r²SCAN", "program": "dft", "energy_above_hull_meV_per_atom": 89, "magnetic_order": "none"}, "notes_on_the_results": {"notes": ["By Löwdin's projections, Sn's valence shell holds 1.46 s and 2.84 p electrons, of which the p orbital along the axis of Vzz holds 0.95 electrons, and the two across it 0.94 each on average. These counts move charge from anions to cations, so they compare only between sites with like neighbours, and to about 0.03 electron. In our tests an imbalance of under 0.2 electron followed the gradient poorly. In a few test crystals an s electron was worth about +3.6 mm/s of shift, and a p electron −0.4."]}, "run_times": {"this_property": ["r²SCAN single point with electric field gradients (5 atoms, 3,888 k-points): 13 s on 16 vCPUs (AMD EPYC).", "r²SCAN single point with electric field gradients (5 atoms, 1,600 k-points): 17 s on 4 vCPUs (AMD EPYC).", "r²SCAN single point (5 atoms, 864 k-points): 21 s on 4 vCPUs (AMD EPYC).", "Together these used 6.0 vCPU-minutes."]}}